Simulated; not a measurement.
{"formula": "BaNiRh2", "space_group": "R3m", "property": "plasma frequency and Fermi velocity", "method": {"name": "r²SCAN", "program": "The DFT code and BoltzTraP2 26.3.1", "known_error": "In our tests on 28 metals, its plasma frequencies missed the measured ones by 13% in the median and were mostly too high, most of all in the magnets Fe and FeSn, at 1.7 and 2.6 times the measured."}, "notes": ["BoltzTraP2 interpolated the bands from 2520 irreducible k-points. The sums over the Fermi surface are at 300 K, without spin–orbit coupling. The plasma frequency is Drude's, unscreened. All electrons are taken to have one mean free path λ, which isn't calculated. Correlations that make electrons heavier are left out.", "These are the figures of the magnetic order that is given, and can change much with that order.", "The remaining notes are on the crystal's structure and ground state.", "r²SCAN can give a metal moments that are too large, or that the real one lacks, and can choose the wrong order."], "caution": "The crystal's structure or ground state is in some doubt; see the notes after the results.", "values": {"plasma_frequency_eV": 3.18, "rms_fermi_velocity_1e5_m_per_s": 2.85, "resistivity_times_mean_free_path_1e-16_ohm_m2": 19.0, "lowest_plasma_frequency_eV": 0.6, "highest_plasma_frequency_eV": 3.87, "resistivity_times_mean_free_path_along_best_axis_1e-16_ohm_m2": 12.9, "resistivity_times_mean_free_path_along_worst_axis_1e-16_ohm_m2": 355}, "structure": {"cell": {"a": 4.328, "c": 16.472}, "sites": [["Ba", "3a", 0, 0, 0], ["Ni", "3a", 0, 0, 0.1809], ["Rh", "3a", 0, 0, 0.497], ["Rh", "3a", 0, 0, 0.8175]], "relaxed_in": "r²SCAN", "starting_structure": "a calculated one from the Alexandria database"}, "ground_state": {"method": "r²SCAN", "program": "dft", "energy_above_hull_meV_per_atom": 52, "magnetic_order": "antiferromagnetic", "kind_of_order_is_decided_in_this_method": false}, "notes_on_the_results": {"notes": ["The plasma frequency is 3.87 eV in the ab plane and 0.60 along c, with a root mean square of 3.18. On their own k-mesh, these sums have 1.06 states per eV and atom at the Fermi level.", "The resistivity times λ is 12.9 × 10⁻¹⁶ Ω m² in the ab plane and 355 along c, with a harmonic mean of 19.0.", "The remaining notes are on the crystal's structure and ground state.", "The magnetic order is undecided, since the lowest states are too close to rank with confidence.", "The ground state leaves out spin–orbit coupling, which is strong on Rh, and can change or remove the moments, and with them the order and any gap."]}, "run_times": {"this_property": ["r²SCAN single point with band energies, 14 runs (8 atoms, 1,352 k-points, spin-polarised): from 28 s (bands at 60 k-points) to 1.8 min (bands at 504 k-points) on 16 vCPUs (AMD EPYC), summing to 17 min.", "BoltzTraP2, band interpolation and Boltzmann transport, 5 runs (8 atoms, 16 bands): from 4 s (60 irreducible k-points) to 37 s (2,520 irreducible k-points) on 4 vCPUs (AMD EPYC), summing to 62 s.", "Together these used 4.6 vCPU-hours."]}}